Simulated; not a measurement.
{"series": "Ions by the loss of all but OH from the compounds HOX, in the gas", "what_changes": "the group X", "about": "These values are gathered from the members' own records, and the series may have further members that aren't given here. A pair of members is compared in the methods that have both. The methods disagree on it if two put it in opposite orders, each by more than any stated margin, and it's otherwise too close to tell if one is within that margin. Signs are counted likewise. A percentage is null where the mean size is within the margin. Agreement between methods doesn't show that they're right.", "quantities": [{"quantity": "the threshold at 0 K of dissociative attachment, with the electron on what is lost, in eV", "methods_and_checks": ["A threshold is the least energy that an electron has to bring for the parts at rest, with no barrier or resonance calculated, and a negative one means that the step gives out energy. Single points in PySCF, in a triple-zeta basis with diffuse functions (quadruple zeta for CCSD(T)), on ωB97X-D3(BJ) structures, with a shared spin–orbit shift and, unless the value is vertical, zero-point energy. A member may never have been made. Each ion has the lowest form that any start reached. Other isomers weren't searched for, and may lie lower. Thresholds of attachment aren't checked against measurements."], "members": [{"member": "e⁻ + H2O → OH + H⁻", "ωB97M-V": 4.23, "PBE0-D3(BJ)": 4.29, "r²SCAN-D4": 4.19, "B2GP-PLYP-D3(BJ)": 4.42, "CCSD(T)": 4.32}, {"member": "e⁻ + HOF → OH + F⁻", "ωB97M-V": -1.3, "PBE0-D3(BJ)": -1.28, "r²SCAN-D4": -1.29, "B2GP-PLYP-D3(BJ)": -1.5, "CCSD(T)": -1.35}, {"member": "e⁻ + HOCl → OH + Cl⁻", "ωB97M-V": -1.21, "PBE0-D3(BJ)": -1.21, "r²SCAN-D4": -1.29, "B2GP-PLYP-D3(BJ)": -1.31, "CCSD(T)": -1.22}, {"member": "e⁻ + HOBr → OH + Br⁻", "ωB97M-V": -1.2, "PBE0-D3(BJ)": -1.22, "r²SCAN-D4": -1.28, "B2GP-PLYP-D3(BJ)": -1.26, "CCSD(T)": -1.19}, {"member": "e⁻ + HOI → OH + I⁻", "ωB97M-V": -0.99, "PBE0-D3(BJ)": -1.02, "r²SCAN-D4": -1.07, "B2GP-PLYP-D3(BJ)": -1.0, "CCSD(T)": -0.93}], "agreement": {"margin": 0.05, "all methods": {"on_each_member's_sign": {"agree": 5, "disagree": 0}, "on_each_pair's_order": {"agree": 7, "disagree": 0, "too_close_to_tell": 3}}, "PBE0-D3(BJ) against ωB97M-V": {"on_each_member's_sign": {"agree": 5, "disagree": 0}, "on_each_pair's_order": {"agree": 9, "disagree": 0, "too_close_to_tell": 1}, "mean_difference": 0.006, "mean_absolute_difference_as_percent_of_the_mean_size": 1.5, "mean_absolute_difference_in_changes_between_members_as_percent_of_their_mean_size": 2.0}, "r²SCAN-D4 against ωB97M-V": {"on_each_member's_sign": {"agree": 5, "disagree": 0}, "on_each_pair's_order": {"agree": 7, "disagree": 0, "too_close_to_tell": 3}, "mean_difference": -0.054, "mean_absolute_difference_as_percent_of_the_mean_size": 3.2, "mean_absolute_difference_in_changes_between_members_as_percent_of_their_mean_size": 2.0}, "B2GP-PLYP-D3(BJ) against ωB97M-V": {"on_each_member's_sign": {"agree": 5, "disagree": 0}, "on_each_pair's_order": {"agree": 9, "disagree": 0, "too_close_to_tell": 1}, "mean_difference": -0.036, "mean_absolute_difference_as_percent_of_the_mean_size": 6.3, "mean_absolute_difference_in_changes_between_members_as_percent_of_their_mean_size": 7.7}, "CCSD(T) against ωB97M-V": {"on_each_member's_sign": {"agree": 5, "disagree": 0}, "on_each_pair's_order": {"agree": 9, "disagree": 0, "too_close_to_tell": 1}, "mean_difference": 0.02, "mean_absolute_difference_as_percent_of_the_mean_size": 2.5, "mean_absolute_difference_in_changes_between_members_as_percent_of_their_mean_size": 3.1}}}, {"quantity": "the threshold at 0 K of dissociative ionisation, in eV", "methods_and_checks": ["A threshold is the least energy that an electron has to bring for the parts at rest, with no barrier or resonance calculated, and a negative one means that the step gives out energy. Single points in PySCF, in a triple-zeta basis with diffuse functions (quadruple zeta for CCSD(T)), on ωB97X-D3(BJ) structures, with a shared spin–orbit shift and, unless the value is vertical, zero-point energy. A member may never have been made. Each ion has the lowest form that any start reached. Other isomers weren't searched for, and may lie lower. The check that follows covers only the members that are marked as within it. On 16 measured thresholds of dissociative ionisation (of halomethanes, three hydrides and three carbonyls), ωB97M-V is off by a mean of 0.25 eV (2.1%), which passes the limit of 3% that was set beforehand, as do its trends."], "members": [{"member": "e⁻ + H2O → OH⁺ + H + 2 e⁻", "ωB97M-V": 17.97, "PBE0-D3(BJ)": 17.83, "r²SCAN-D4": 17.86, "B2GP-PLYP-D3(BJ)": 17.85, "CCSD(T)": 17.96}, {"member": "e⁻ + H2O2 → OH⁺ + OH + 2 e⁻", "note": "It's within the check.", "ωB97M-V": 15.04, "PBE0-D3(BJ)": 14.94, "r²SCAN-D4": 14.92, "B2GP-PLYP-D3(BJ)": 14.84, "CCSD(T)": 14.96}, {"member": "e⁻ + HOF → OH⁺ + F + 2 e⁻", "ωB97M-V": 15.02, "PBE0-D3(BJ)": 14.9, "r²SCAN-D4": 14.99, "B2GP-PLYP-D3(BJ)": 14.78, "CCSD(T)": 14.92}, {"member": "e⁻ + HOCl → OH⁺ + Cl + 2 e⁻", "ωB97M-V": 15.35, "PBE0-D3(BJ)": 15.27, "r²SCAN-D4": 15.28, "B2GP-PLYP-D3(BJ)": 15.13, "CCSD(T)": 15.22}, {"member": "e⁻ + HOBr → OH⁺ + Br + 2 e⁻", "ωB97M-V": 15.0, "PBE0-D3(BJ)": 15.0, "r²SCAN-D4": 15.04, "B2GP-PLYP-D3(BJ)": 14.9, "CCSD(T)": 14.99}, {"member": "e⁻ + HOI → OH⁺ + I + 2 e⁻", "ωB97M-V": 14.91, "PBE0-D3(BJ)": 14.9, "r²SCAN-D4": 14.93, "B2GP-PLYP-D3(BJ)": 14.84, "CCSD(T)": 14.93}], "agreement": {"margin": 0.05, "all methods": {"on_each_member's_sign": {"agree": 6, "disagree": 0}, "on_each_pair's_order": {"agree": 10, "disagree": 2, "too_close_to_tell": 3}}, "PBE0-D3(BJ) against ωB97M-V": {"on_each_member's_sign": {"agree": 6, "disagree": 0}, "on_each_pair's_order": {"agree": 10, "disagree": 0, "too_close_to_tell": 5}, "mean_difference": -0.075, "mean_absolute_difference_as_percent_of_the_mean_size": 0.5, "mean_absolute_difference_in_changes_between_members_as_percent_of_their_mean_size": 6.4}, "r²SCAN-D4 against ωB97M-V": {"on_each_member's_sign": {"agree": 6, "disagree": 0}, "on_each_pair's_order": {"agree": 11, "disagree": 0, "too_close_to_tell": 4}, "mean_difference": -0.045, "mean_absolute_difference_as_percent_of_the_mean_size": 0.4, "mean_absolute_difference_in_changes_between_members_as_percent_of_their_mean_size": 7.5}, "B2GP-PLYP-D3(BJ) against ωB97M-V": {"on_each_member's_sign": {"agree": 6, "disagree": 0}, "on_each_pair's_order": {"agree": 10, "disagree": 1, "too_close_to_tell": 4}, "mean_difference": -0.158, "mean_absolute_difference_as_percent_of_the_mean_size": 1.0, "mean_absolute_difference_in_changes_between_members_as_percent_of_their_mean_size": 7.9}, "CCSD(T) against ωB97M-V": {"on_each_member's_sign": {"agree": 6, "disagree": 0}, "on_each_pair's_order": {"agree": 10, "disagree": 0, "too_close_to_tell": 5}, "mean_difference": -0.0517, "mean_absolute_difference_as_percent_of_the_mean_size": 0.4, "mean_absolute_difference_in_changes_between_members_as_percent_of_their_mean_size": 6.7}}}, {"quantity": "the threshold at 0 K of dissociative attachment, with the electron on what remains, in eV", "methods_and_checks": ["A threshold is the least energy that an electron has to bring for the parts at rest, with no barrier or resonance calculated, and a negative one means that the step gives out energy. Single points in PySCF, in a triple-zeta basis with diffuse functions (quadruple zeta for CCSD(T)), on ωB97X-D3(BJ) structures, with a shared spin–orbit shift and, unless the value is vertical, zero-point energy. A member may never have been made. Each ion has the lowest form that any start reached. Other isomers weren't searched for, and may lie lower. Thresholds of attachment aren't checked against measurements."], "members": [{"member": "e⁻ + H2O → OH⁻ + H", "ωB97M-V": 3.29, "PBE0-D3(BJ)": 3.29, "r²SCAN-D4": 3.25, "B2GP-PLYP-D3(BJ)": 3.19, "CCSD(T)": 3.26}, {"member": "e⁻ + H2O2 → OH⁻ + OH", "ωB97M-V": 0.36, "PBE0-D3(BJ)": 0.41, "r²SCAN-D4": 0.32, "B2GP-PLYP-D3(BJ)": 0.17, "CCSD(T)": 0.26}, {"member": "e⁻ + HOF → OH⁻ + F", "ωB97M-V": 0.34, "PBE0-D3(BJ)": 0.36, "r²SCAN-D4": 0.38, "B2GP-PLYP-D3(BJ)": 0.11, "CCSD(T)": 0.21}, {"member": "e⁻ + HOCl → OH⁻ + Cl", "ωB97M-V": 0.67, "PBE0-D3(BJ)": 0.74, "r²SCAN-D4": 0.67, "B2GP-PLYP-D3(BJ)": 0.46, "CCSD(T)": 0.52}, {"member": "e⁻ + HOBr → OH⁻ + Br", "ωB97M-V": 0.32, "PBE0-D3(BJ)": 0.47, "r²SCAN-D4": 0.43, "B2GP-PLYP-D3(BJ)": 0.24, "CCSD(T)": 0.29}, {"member": "e⁻ + HOI → OH⁻ + I", "ωB97M-V": 0.23, "PBE0-D3(BJ)": 0.37, "r²SCAN-D4": 0.32, "B2GP-PLYP-D3(BJ)": 0.18, "CCSD(T)": 0.23}], "agreement": {"margin": 0.05, "all methods": {"on_each_member's_sign": {"agree": 6, "disagree": 0}, "on_each_pair's_order": {"agree": 10, "disagree": 2, "too_close_to_tell": 3}}, "PBE0-D3(BJ) against ωB97M-V": {"on_each_member's_sign": {"agree": 6, "disagree": 0}, "on_each_pair's_order": {"agree": 10, "disagree": 0, "too_close_to_tell": 5}, "mean_difference": 0.0717, "mean_absolute_difference_as_percent_of_the_mean_size": 8.3, "mean_absolute_difference_in_changes_between_members_as_percent_of_their_mean_size": 6.9}, "r²SCAN-D4 against ωB97M-V": {"on_each_member's_sign": {"agree": 6, "disagree": 0}, "on_each_pair's_order": {"agree": 11, "disagree": 0, "too_close_to_tell": 4}, "mean_difference": 0.0267, "mean_absolute_difference_as_percent_of_the_mean_size": 6.1, "mean_absolute_difference_in_changes_between_members_as_percent_of_their_mean_size": 7.2}, "B2GP-PLYP-D3(BJ) against ωB97M-V": {"on_each_member's_sign": {"agree": 6, "disagree": 0}, "on_each_pair's_order": {"agree": 10, "disagree": 1, "too_close_to_tell": 4}, "mean_difference": -0.143, "mean_absolute_difference_as_percent_of_the_mean_size": 16.5, "mean_absolute_difference_in_changes_between_members_as_percent_of_their_mean_size": 8.4}, "CCSD(T) against ωB97M-V": {"on_each_member's_sign": {"agree": 6, "disagree": 0}, "on_each_pair's_order": {"agree": 10, "disagree": 0, "too_close_to_tell": 5}, "mean_difference": -0.0733, "mean_absolute_difference_as_percent_of_the_mean_size": 8.4, "mean_absolute_difference_in_changes_between_members_as_percent_of_their_mean_size": 6.8}}}]}